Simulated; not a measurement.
{"formula": "ScCoNiIn", "space_group": "F-43m", "property": "optical response and colour of a metal", "method": {"name": "r²SCAN", "program": "dft", "known_error": "In our tests on 21 metals, its reflectance near 633 nm missed the measured one by 4 percentage points in the median, but by 19 to 28 in copper, TiN and AuAl₂, and in an earlier test by 38 in VN."}, "notes": ["The spectrum is that of independent particles, without local fields or spin–orbit coupling. The free electrons' damping isn't calculated, but taken as 0.1 eV. The transitions between bands are smeared by 0.1 eV, and their lifetimes, which would smooth peaks and dips, are left out.", "A reflectance is a flat surface's at normal incidence, and the colour is that of its mirror reflection in daylight. They and ε are means over polarisations. The film is free-standing and has that mean ε, and the sunlight is AM1.5G. The sphere is far smaller than the wavelength, and a value for a range is a mean over photon energy. The dip is the lowest clear local minimum from 390 to 750 nm, and its place is only rough.", "These are the figures of the magnetic order that is given, and can change much with that order. The plasma energy and colour can be far off if the moments are false. Its magnetic order, with its orbitals, has less symmetry than the structure, and so adds to any difference between polarisations. Domains, or warmth, would average that part out.", "The lowest plasmon is taken as the first energy at which ε₁ rises through zero with an ε₂ under 2, or under 5 if that zero is sharp. The strongest peak of energy loss can lie far higher. Over 8 eV ε₁ often grazes zero, so the plasmon can be many eV wide, and another zero could have counted. Its energy hasn't been tested against measurement.", "The remaining notes are on the crystal's structure and ground state.", "r²SCAN puts the magnetic metals Cr, Fe and Co too low in energy beside many of their compounds, so one that has been made can seem unstable, most of all where that element is among its competing phases.", "r²SCAN can give a metal moments that are too large, or that the real one lacks, and can choose the wrong order."], "caution": "The crystal's structure or ground state is in some doubt; see the notes after the results.", "structure": {"cell": {"a": 6.25}, "sites": [["Sc", "4a", 0, 0, 0], ["Co", "4c", 0.25, 0.25, 0.25], ["Ni", "4d", 0.75, 0.75, 0.75], ["In", "4b", 0.5, 0.5, 0.5]], "relaxed_in": "r²SCAN", "starting_structure": "a calculated one from the Open Quantum Materials Database"}, "values": {"unscreened_plasma_energy_of_free_electrons_eV": 3.89, "polarisation_of_plasmon_and_onset": "in the direction in which the crystal conducts best", "lowest_plasmon_eV": 13.59, "interband_onset_eV": null, "reflectance_percent": {"450 nm": 42, "550 nm": 53, "633 nm": 50, "650 nm": 50}, "permittivity_at_633_nm": {"ε1": 2.9, "ε2": 18}, "dip_in_reflectance": {"wavelength_nm": 660, "reflectance_percent": 50}, "interband_ε2": {"0.5 eV": 19, "0.75 eV": 30, "1 eV": 34, "1.25 eV": 36, "1.5 eV": 20, "2 eV": 19, "3 eV": 10, "5 eV": 8.7}, "colour_CIELAB": {"L*": 77, "a*": -4, "b*": 10, "C*": 11}, "sunlight_absorbed_by_an_opaque_piece_percent": 45, "daylight_through_a_10_nm_film_percent": 27, "width_of_hyperbolic_range_eV": null, "absorption_of_a_small_sphere_in_water_um2_per_um3": {"400 to 700 nm": 18, "700 to 1350 nm": 5.7}, "mean_interband_ε2_from_800_to_2500_nm": 29}, "ground_state": {"method": "r²SCAN", "program": "dft", "energy_above_hull_meV_per_atom": 23, "magnetic_order": "antiferromagnetic"}, "notes_on_the_results": {"notes": ["The free electrons' plasma energy is 3.89 eV (4.1 at 45° from b, 4.1 at 45° from a and 3.5 along c). The plasmon is given for light polarised in the direction in which the crystal conducts best. That polarisation's ε₁ first rises through zero at 0.69 eV, but with an ε₂ of 30 that is too damped to count as a plasmon. The lowest zero that is sharp, or has little loss, is the plasmon at 13.59 eV.", "Up to 8 eV, the mean ε₂ of the transitions between bands has local peaks of 40 at 1.1 eV and 14 at 4.1 eV. For light polarised in the direction in which the crystal conducts best, the ε₂ of the transitions between bands is already over 1 at 0.3 eV, the lowest energy that is looked at, so no onset is given. A clear window, in which it stays under 1 just above the plasmon, is looked for only where the plasmon lies under 5 eV.", "The absorption of a small sphere of it in water has no strong, clear peak between 0.5 and 5 eV, but rises to 61 μm² per μm³ by 5 eV. The sphere's plasmon needs ε₁ near −3.5 and a small ε₂.", "From 2.59 eV to 2.96 eV, ε₁ is negative for one polarisation and positive for another, and that is the widest of several such stretches. But to count as hyperbolic it has to be larger in size than ε₂ in both, and no such range is 0.05 eV wide. Within that stretch it comes nearest at 2.80 eV, where ε is −1.3 + 12i along c and 2.0 + 9.5i along b.", "The order of its spins splits polarisations that the structure makes alike, so its contrast between polarisations and any hyperbolic range may owe something to that order, and aren't given as values.", "The remaining notes are on the crystal's structure and ground state.", "In its magnetic order, a distortion strains the crystal by up to 0.2%, which is averaged out in the structure that is given."]}, "run_times": {"this_property": ["r²SCAN single point with independent-particle optics (8 atoms, 720 k-points, 180-point k-mesh for the optics, 129 bands, k·p interpolation between the k-points, spin-polarised): 3.4 min on 4 vCPUs (AMD EPYC)."]}}